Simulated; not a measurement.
{"formula": "Sr12InGa6", "space_group": "Im-3", "property": "relaxed structure and formation energy", "method": {"name": "r²SCAN", "program": "dft", "known_error": "On alloys and other crystals with few anions or none in our tests, it missed measured formation enthalpies by 0.05 eV per atom and volumes by 1.5% on average. Its competing phases and elements may have used any of our builds. Put on one zero, their energies agreed within 0.13 meV per atom in nine of ten, but about one magnetic run in fifty ended in another state."}, "notes": ["A learned potential took the relaxation's first steps, and DFT finished it. No distortion of lower symmetry was looked for, except any that an order of spins or orbitals brings, so the crystal may be unstable against one.", "The hull is built from a list of measured and predicted phases of these elements, in the same method. Most of those were relaxed by a learned potential and then loosely by DFT, which in a few left the potential's cell as it was.", "The states at the Fermi level are averaged over about 0.1 eV.", "The formation energy is relative to fcc Sr (ferromagnetic in r²SCAN, unlike the real metal; the moments lower that metal by about 8 meV per Sr atom), tetragonal In and α-Ga.", "Our list of phases has no other structure of this formula, so none was compared."], "caution": "Some of these results are doubtful; see the notes after them.", "values": {"formation_energy_eV_per_atom": -0.32, "energy_above_hull_meV_per_atom": 78, "cohesive_energy_eV_per_atom": 2.48, "band_gap_eV": 0.0, "states_at_fermi_level_per_eV_per_atom": 0.91, "unenhanced_sommerfeld_coefficient_mJ_per_K2_per_mol_of_atoms": 2.15, "density_g_per_cm3": 3.72, "volume_Å3_per_atom": 37.2, "magnetic_order": "ferromagnetic", "kind_of_order_is_decided_in_this_method": true, "net_moment_μB_per_formula_unit": 3.56, "dimensions_of_bonding": 3, "is_polar": false, "nearest_neighbours_Å": {"Ga–Ga": 2.49, "Sr–Ga": 3.23, "Sr–In": 3.92}, "neighbours": {"Sr": "3 Ga (1 at 3.23 and 2 at 3.34 Å), 1 In at 3.92 Å and 9 Sr (4 at 4.11, 1 at 4.16 and 4 at 4.21 Å) [1 more Ga at 4.10 Å]", "In": "12 Sr at 3.92 Å [icosahedron]", "Ga": "1 Ga at 2.49 Å and 6 Sr (2 at 3.23 and 4 at 3.34 Å)"}, "lowest_mixture_of_other_formulas": [{"formula": "Sr8Ga7", "space_group": "P2_13", "share_of_atoms": 0.677, "formation_energy_eV_per_atom": -0.481, "structure_is_from": "the Materials Project"}, {"formula": "Sr28In11", "space_group": "Imm2", "share_of_atoms": 0.187, "formation_energy_eV_per_atom": -0.388, "structure_is_from": "the Materials Project"}, {"formula": "Sr", "share_of_atoms": 0.137}], "energy_above_that_mixture_meV_per_atom": 78}, "structure": {"cell": {"a": 11.223}, "sites": [["Sr", "24g", 0, 0.1854, 0.2961], ["In", "2a", 0, 0, 0], ["Ga", "12e", 0.1111, 0, 0.5]], "relaxed_in": "r²SCAN", "before_relaxation": {"source": "a calculated one from the Alexandria database", "space_group": "Im-3", "cell": {"a": 11.235}, "sites": [["Sr", "24g", 0, 0.1855, 0.294], ["In", "2a", 0, 0, 0], ["Ga", "12e", 0.1149, 0, 0.5]]}}, "notes_on_the_results": {"notes": ["DFT often gives a metal weak moments that the real one lacks, so this one's may not be real."]}, "run_times": {"relaxation_and_ground_state": ["The learned potential PET-MAD, first guess at the structure, which DFT may not use (19 atoms): 16 s on 4 vCPUs (AMD EPYC).", "r²SCAN single point, 2 runs (19 atoms): 20 s (4×4×4 k-mesh, light settings) and 38 s (3×3×3 k-mesh, spin-polarised) on 4 vCPUs (Intel Xeon).", "r²SCAN single point, 7 runs (spin-polarised, light settings): from 14 s to 78 s (both of those: 19 atoms, 4×4×4 k-mesh) on 16 vCPUs (Intel Xeon), summing to 4.5 min.", "r²SCAN relaxation, 5 runs (19 atoms): from 17 s (5×5×5 k-mesh, 3 steps) to 90 s (4×4×4 k-mesh, spin-polarised, 5 steps) on 16 vCPUs, summing to 3.5 min.", "r²SCAN single point with band energies (19 atoms, 5×5×5 k-mesh, bands at 38 k-points, spin-polarised): 41 s on 16 vCPUs (Intel Xeon).", "Together these used 2.4 vCPU-hours."]}}